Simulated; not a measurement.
{"formula": "Ba4GaBr3", "space_group": "P2/c", "property": "Bader charges", "method": {"name": "r²SCAN+rVV10, with Bader's analysis of the density", "program": "our DFT code", "known_error": "In our tests on over 100 crystals, our DFT code's and VASP's mean charges of an element differed by 0.01 e in the median, and by about 0.3 e at most, in perchlorates, where our DFT code's match a calculation with all the electrons."}, "notes": ["A Bader charge is not an oxidation state: in a salt it's usually smaller, and in an alloy it also counts how the atoms share the space.", "Our own script averages the atoms' charges, and gives any maximum of the density on a bond between two like atoms of a non-metal or metalloid to those atoms.", "Electrons between the atoms, as in an electride, count as an atom's unless the density has a maximum there.", "The remaining notes are on the crystal's structure and ground state.", "Without a U, r²SCAN+rVV10 can turn an insulating oxide or halide with moments into a metal."], "caution": "The crystal's structure or ground state is in some doubt; see the notes after the results.", "values": {"mean_charges_e": {"Ba": 1.22, "Ga": -2.05, "Br": -0.94}, "mean_basin_volumes_Å3": {"Ba": 32.1, "Ga": 53.0, "Br": 41.2}}, "structure": {"cell": {"a": 8.156, "b": 9.542, "c": 8.297, "beta": 109.01}, "sites": [["Ba", "4g", 0.2425, 0.1157, 0.004], ["Ba", "4g", 0.2375, 0.3681, 0.4858], ["Ga", "2e", 0, 0.1324, 0.25], ["Br", "2e", 0, 0.6253, 0.25], ["Br", "2f", 0.5, 0.3864, 0.25], ["Br", "2f", 0.5, 0.8577, 0.25]], "relaxed_in": "r²SCAN+rVV10", "starting_structure": "a calculated one from the Alexandria database"}, "ground_state": {"method": "r²SCAN+rVV10", "program": "our DFT code", "energy_above_hull_meV_per_atom": 26, "magnetic_order": "ferromagnetic", "kind_of_order_is_decided_in_this_method": false}, "notes_on_the_results": {"notes": ["The remaining notes are on the crystal's structure and ground state.", "The magnetic order is undecided, since the lowest states are too close to rank with confidence. DFT often gives a metal weak moments that the real one lacks, so this one's may not be real."]}, "run_times": {"this_property": ["Our DFT code, r²SCAN+rVV10 single point with Bader charges (16 atoms, 144 k-points, spin-polarised): 1.9 min on 16 vCPUs (Intel Xeon)."]}}